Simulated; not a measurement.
{"guest": "F", "face": "Mo(111)", "about": "F on the face and between the atoms under it. That bears on whether it gathers at the face of a growing film of Mo, or is buried in it. The face was cut from the crystal with a = 3.15 Å.", "coverage": "1 F atom in the cell, or 1.9 on each nm²", "method": "Plane-wave PAW DFT in VASP 6.6.1, with its usual datasets at 450 eV. rev-vdW-DF2 made the structures, from the proposals of the learned potential PET-MAD. RPBE, BEEF-vdW and r²SCAN+rVV10 are single points on those, with all lengths scaled to each one's own lattice. The face is an ideal one, in a small cell with no other defect, and energies are electronic unless they say otherwise. The slab is Mo36, 9.7 Å thick with its lowest 9 atoms held, in a cell of 0.52 nm² by 23.5 Å. Its k-mesh is 3×3 for structures and 5×5 for energies, which are extrapolated from a Gaussian smearing of 0.2 eV, and have a dipole correction. The slab's runs have no spin, and each state was tested for a magnet from one start in rev-vdW-DF2. As the clean slab relaxed, an atom moved by 0.34 Å from the ideal cut. Against rev-vdW-DF2's, lengths are +0.9% in RPBE, +0.6% in BEEF-vdW, +0.0% in r²SCAN+rVV10. A depth is measured from the surface that a ball of radius 4 Å traces as it rolls over the film's nuclei. An atom is on the face where that is negative, shallow down to 2.15 Å, and deep from there to 4.3 Å.", "search": "PET-MAD relaxed 87 starts of the atom, on the face and under it, and found 7 minima that leave the other atoms on their sites. DFT relaxed the lowest few of each zone, and also started in up to three shallow holes where PET-MAD has no minimum. A zone's state is the lowest that ended there. Any structure in which whole planes of the film had slid was set aside, even if lower, since these values are for the unfaulted film. PET-MAD then tried 3 bands between near minima, and 48 pushes of the atom. A top is the highest saddle that DFT converged on the lowest route that was found between two states, and was followed down on both sides. A route may begin at any site on the face whose depth is less than −0.8 Å, since moves along the face are taken to be easier. A lower state or route may exist, and a hop this near the face needn't have the bulk's barrier. Last, as a test, each buried state with a film atom over 0.6 Å off its clean site was shaken at random, by about 0.08 Å an atom, and relaxed again. One such shake can miss an unstable state.", "known_errors": ["Our check against measurements, mostly quoted ones, had only lone atoms in pure metals, with no halogen and only two on a lattice site. It added the interstitials' zero-point energies. For the deepest H's energy against the enthalpy of solution in the bulk, in 14 cases (H), rev-vdW-DF2 was off by a mean 0.11 eV (24% of their mean size), and by 21% in the changes between them, which met our mark. The first figure is 42% in RPBE, 52% in BEEF-vdW and 23% in r²SCAN+rVV10. For the face's state against the deepest, beside the enthalpy of segregation, in 15 cases (C, S, Si and H), rev-vdW-DF2 was off by a mean 0.29 eV (23% of their mean size), and by 56% in the changes between them, which missed our mark. The first figure is 25% in RPBE, 25% in BEEF-vdW and 30% in r²SCAN+rVV10. Those on a lattice site were off by 0.70 eV (50%) and 0.75 eV (79%), against measurements that we had marked beforehand as weak.", "For the barriers against measured ones, most of which are of diffusion in the bulk and were set beside the inner hop's, in 15 cases (C, H, N and O), rev-vdW-DF2 was off by a mean 0.24 eV (18% of their mean size), and by 34% in the changes between them, which missed our mark. The first figure is 17% in RPBE, 19% in BEEF-vdW and 19% in r²SCAN+rVV10.", "In random samples, the differences between a case's states and tops moved by a mean 0.01 eV (1% of their mean size) and at most 0.10 eV, in 174 cases, with two more k-points each way in rev-vdW-DF2. Lone atoms' formation energies then moved by a mean 0.01 eV (1% of their mean size) and at most 0.14 eV, in 171 cases. The Bader charges' grid wasn't tested.", "Our DFT code, a second code with its own datasets, differed on the energies between states and tops by a mean 0.02 eV (1% of their mean size) and at most 0.14 eV, in 122 cases, and in r²SCAN+rVV10 by a mean 0.02 eV (1% of their mean size) and at most 0.15 eV, in 122 cases. It didn't repeat the formation energies.", "On lattice sites, a larger slab moved those differences in rev-vdW-DF2 by a mean 0.11 eV (13% of their mean size) and at most 0.53 eV, in 18 cases, and the formation energies by a mean 0.09 eV (5% of their mean size) and at most 0.59 eV, in 20 cases.", "Between the atoms, a larger slab moved those differences in rev-vdW-DF2 by a mean 0.08 eV (4% of their mean size) and at most 0.37 eV, in 9 cases, and the formation energies by a mean 0.05 eV (4% of their mean size) and at most 0.20 eV, in 9 cases.", "With three times the starts, on the same potential, 1 of 119 states and 1 of 15 tops were new or over 0.05 eV lower."], "states": {"on the face": {"formation_energy_eV": {"from": "HF less ½ H2, in the gas", "rev-vdW-DF2": -1.54, "RPBE": -1.27, "BEEF-vdW": -1.53, "r²SCAN+rVV10": -1.73, "range": "0.46 eV, 30% of their mean size", "signs": "agree"}, "in_rev-vdW-DF2": {"depth_Å": -1.91, "height_over_the_clean_face's_outermost_atoms_Å": 1.34, "nearest_neighbours_Å": {"Mo": [2.11, 2.19]}, "bader_charge_e": -0.72, "largest_move_of_a_film_atom_Å": 0.07, "strain_energy_of_the_film_without_its_guests_on_the_structures_mesh_eV": 0.08, "wavenumbers_cm-1": "112 198 388", "it_and_its_neighbours_Å": "F 0.00 0.00 1.34; Mo -0.83 1.44 0.05; Mo 0.45 -0.78 -0.66"}}, "shallow": {"formation_energy_eV": {"from": "HF less ½ H2, in the gas", "rev-vdW-DF2": 3.39, "RPBE": 3.87, "BEEF-vdW": 3.59, "r²SCAN+rVV10": 3.35, "range": "0.52 eV, 15% of their mean size", "signs": "agree"}, "energy_over_that_on_the_face_eV": {"rev-vdW-DF2": 4.93, "RPBE": 5.14, "BEEF-vdW": 5.12, "r²SCAN+rVV10": 5.08, "range": "0.21 eV, 4% of their mean size", "signs": "agree"}, "in_rev-vdW-DF2": {"depth_Å": 1.87, "height_over_the_clean_face's_outermost_atoms_Å": -2.37, "nearest_neighbours_Å": {"Mo": [2.13, 2.14, 2.25, 2.35, 2.35]}, "bader_charge_e": -0.81, "largest_move_of_a_film_atom_Å": 1.14, "strain_energy_of_the_film_without_its_guests_on_the_structures_mesh_eV": 2.23, "wavenumbers_cm-1": "156 271 403", "it_and_its_neighbours_Å": "F 0.00 0.00 -2.37; Mo 0.37 0.63 -4.37; Mo 0.30 0.52 -0.32; Mo -1.01 -1.76 -3.35; Mo -2.28 0.57 -2.36; Mo 1.64 -1.69 -2.36"}}, "deep": {"formation_energy_eV": {"from": "HF less ½ H2, in the gas", "rev-vdW-DF2": 3.78, "RPBE": 4.25, "BEEF-vdW": 3.94, "r²SCAN+rVV10": 3.72, "range": "0.53 eV, 14% of their mean size", "signs": "agree"}, "energy_over_that_on_the_face_eV": {"rev-vdW-DF2": 5.32, "RPBE": 5.52, "BEEF-vdW": 5.47, "r²SCAN+rVV10": 5.45, "range": "0.20 eV, 4% of their mean size", "signs": "agree"}, "in_rev-vdW-DF2": {"depth_Å": 4.01, "height_over_the_clean_face's_outermost_atoms_Å": -4.59, "nearest_neighbours_Å": {"Mo": [2.04, 2.04, 2.06, 2.06]}, "bader_charge_e": -0.81, "largest_move_of_a_film_atom_Å": 0.39, "strain_energy_of_the_film_without_its_guests_on_the_structures_mesh_eV": 2.1, "wavenumbers_cm-1": "341 500 549", "it_and_its_neighbours_Å": "F 0.00 0.00 -4.59; Mo -1.14 -0.59 -3.00; Mo 1.85 -0.59 -5.22; Mo 0.35 1.97 -4.12; Mo -1.08 -0.59 -6.24"}}}, "barriers": {"rates": "By transition-state theory for one atom, at kT/h over the highest in free energy of the top and the two states, with no tunnelling or count of equivalent paths. Only that atom vibrates, harmonically and as in rev-vdW-DF2, with modes under 50 cm⁻¹ raised to that. At a top it has the two modes across its own motion.", "°C": [200, 300, 400], "from the face to the shallow state": {"route": "PET-MAD's route has 1 saddle.", "inward": {"barrier_eV": {"rev-vdW-DF2": 5.75, "RPBE": 5.8, "BEEF-vdW": 5.82, "r²SCAN+rVV10": 6.02, "range": "0.27 eV, 5% of their mean size"}, "rev-vdW-DF2_zero_point_change_to_the_top_eV": -0.01, "rev-vdW-DF2_prefactor_at_300_°C_per_s": "2.7e+12", "log10_rate_constant_per_s": {"rev-vdW-DF2": [-48.8, -38.1, -30.6], "RPBE": [-49.3, -38.5, -30.9], "BEEF-vdW": [-49.6, -38.7, -31.1], "r²SCAN+rVV10": [-51.7, -40.5, -32.6], "range": [2.9, 2.4, 2.0]}}, "outward": {"barrier_eV": {"rev-vdW-DF2": 0.82, "RPBE": 0.65, "BEEF-vdW": 0.7, "r²SCAN+rVV10": 0.94, "range": "0.29 eV, 37% of their mean size"}, "rev-vdW-DF2_zero_point_change_to_the_top_eV": -0.01, "rev-vdW-DF2_prefactor_at_300_°C_per_s": "4.6e+12", "log10_rate_constant_per_s": {"rev-vdW-DF2": [4.1, 5.6, 6.6], "RPBE": [5.8, 7.0, 7.9], "BEEF-vdW": [5.3, 6.6, 7.5], "r²SCAN+rVV10": [2.8, 4.5, 5.7], "range": [3.0, 2.5, 2.2]}}, "top_in_rev-vdW-DF2": {"depth_Å": 0.89, "height_over_the_clean_face's_outermost_atoms_Å": -0.93, "nearest_neighbours_Å": {"Mo": [1.99, 2.32, 2.35]}, "bader_charge_e": -0.76, "largest_move_of_a_film_atom_Å": 2.33, "strain_energy_of_the_film_without_its_guests_on_the_structures_mesh_eV": 3.93, "wavenumbers_cm-1": "222 388", "it_and_its_neighbours_Å": "F 0.00 0.00 -0.93; Mo -0.55 0.87 0.78; Mo 2.29 0.35 -0.78; Mo -1.47 -1.83 -0.77"}, "minima_on_its_two_sides_in_rev-vdW-DF2": {"outer": {"is": "on the face", "depth_Å": -1.9, "eV_against_the_top_on_the_structures_mesh": -5.75}, "inner": {"is": "shallow", "depth_Å": 1.87, "eV_against_the_top_on_the_structures_mesh": -0.81}}}, "from the shallow state to the deep state": {"route": "PET-MAD's route has 2 saddles, of which DFT tried the highest 2.", "inward": {"barrier_eV": {"rev-vdW-DF2": 0.75, "RPBE": 0.71, "BEEF-vdW": 0.68, "r²SCAN+rVV10": 0.74, "range": "0.07 eV, 10% of their mean size"}, "rev-vdW-DF2_zero_point_change_to_the_top_eV": 0.01, "rev-vdW-DF2_prefactor_at_300_°C_per_s": "2.5e+12", "log10_rate_constant_per_s": {"rev-vdW-DF2": [4.3, 5.7, 6.7], "RPBE": [4.7, 6.0, 7.0], "BEEF-vdW": [5.0, 6.3, 7.2], "r²SCAN+rVV10": [4.4, 5.8, 6.7], "range": [0.7, 0.6, 0.5]}}, "outward": {"barrier_eV": {"rev-vdW-DF2": 0.35, "RPBE": 0.33, "BEEF-vdW": 0.33, "r²SCAN+rVV10": 0.38, "range": "0.05 eV, 14% of their mean size"}, "rev-vdW-DF2_zero_point_change_to_the_top_eV": -0.02, "rev-vdW-DF2_prefactor_at_300_°C_per_s": "7.5e+12", "log10_rate_constant_per_s": {"rev-vdW-DF2": [9.3, 10.0, 10.4], "RPBE": [9.5, 10.1, 10.6], "BEEF-vdW": [9.5, 10.1, 10.6], "r²SCAN+rVV10": [9.1, 9.8, 10.3], "range": [0.4, 0.3, 0.3]}}, "top_in_rev-vdW-DF2": {"depth_Å": 2.56, "height_over_the_clean_face's_outermost_atoms_Å": -3.2, "nearest_neighbours_Å": {"Mo": [1.99, 2.0, 2.09, 2.42]}, "bader_charge_e": -0.82, "largest_move_of_a_film_atom_Å": 0.48, "strain_energy_of_the_film_without_its_guests_on_the_structures_mesh_eV": 2.3, "wavenumbers_cm-1": "377 635", "it_and_its_neighbours_Å": "F 0.00 0.00 -3.20; Mo -0.36 -1.52 -4.44; Mo 1.20 1.17 -2.11; Mo -1.75 1.13 -3.30; Mo -0.27 -1.26 -1.15"}, "minima_on_its_two_sides_in_rev-vdW-DF2": {"outer": {"is": "shallow", "depth_Å": 1.88, "eV_against_the_top_on_the_structures_mesh": -0.8}, "inner": {"is": "deep", "depth_Å": 3.19, "eV_against_the_top_on_the_structures_mesh": -0.27}}}}, "run_times": ["rev-vdW-DF2 single points on a crystal at several volumes in VASP (1 atoms): 353 s on 16 vCPUs (AMD EPYC).", "RPBE single points on a crystal at several volumes in VASP (1 atoms): 25 s on 16 vCPUs (AMD EPYC).", "BEEF-vdW single points on a crystal at several volumes in VASP (1 atoms): 420 s on 16 vCPUs (AMD EPYC).", "r²SCAN+rVV10 single points on a crystal at several volumes in VASP (1 atoms): 94 s on 16 vCPUs (AMD EPYC).", "a search with the learned potential PET-MAD, 6 runs (36 to 37 atoms): 15 to 411 s each on 16 vCPUs (AMD EPYC).", "rev-vdW-DF2 relaxation of a slab in VASP, with the learned potential PET-MAD choosing the steps, 10 runs (36 to 37 atoms): 423 to 988 s each on 16 vCPUs (AMD EPYC, Intel Xeon).", "rev-vdW-DF2 single point on a slab in VASP, with Bader's charges by critic2, 8 runs (36 to 37 atoms): 410 to 858 s each on 16 vCPUs (AMD EPYC, Intel Xeon).", "RPBE, BEEF-vdW and r²SCAN+rVV10 single points on a slab in VASP, 6 runs (36 to 37 atoms): 1,402 to 2,885 s each on 16 vCPUs (AMD EPYC, Intel Xeon).", "rev-vdW-DF2 test for spin in VASP (36 atoms): 1,509 s on 16 vCPUs (AMD EPYC).", "rev-vdW-DF2 test for spin, force constants of a guest, and single point without it in VASP, 5 runs (37 atoms): 1,706 to 6,393 s each on 16 vCPUs (AMD EPYC, Intel Xeon).", "rev-vdW-DF2 search for a saddle in VASP, with the learned potential PET-MAD choosing the steps, 3 runs (37 atoms): 984 to 2,191 s each on 16 vCPUs (AMD EPYC, Intel Xeon).", "rev-vdW-DF2 relaxations from a saddle's two sides in VASP, with the learned potential PET-MAD choosing the steps, 2 runs (37 atoms): 1,600 to 4,234 s each on 16 vCPUs (AMD EPYC, Intel Xeon).", "rev-vdW-DF2 band between two minima in VASP, with the learned potential PET-MAD choosing the steps (37 atoms): 11,217 s on 32 vCPUs (AMD EPYC).", "rev-vdW-DF2 relaxation of a molecule, and its single points in four functionals, in VASP, 2 runs (2 atoms): 132 to 278 s each on 16 vCPUs (AMD EPYC, Intel Xeon)."]}